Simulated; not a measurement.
{"material": "WTe₂ on HfSe₂", "family": "stacked monolayers of transition-metal dichalcogenides", "design": {"first": "HfSe2", "second": "WTe2"}, "what": "The band offsets of one monolayer on another. The barrier for an electron is the second sheet's conduction edge less the first's, and for a hole the first's valence edge less the second's. Where a sheet's two faces are of different elements, the one named last faces the other sheet. A polar sheet's free structure may be given either way up. No sheet's stability was tested. Structures are Cartesian, in Å.", "method": "Each free sheet is relaxed in r²SCAN+rVV10 within its structure type, after a rough relaxation in PBEsol. Its band edges against the vacuum are HSE06's, with r²SCAN's shift by spin–orbit coupling. A slightly strained common cell, relaxed in r²SCAN+rVV10, adds the dipole that joining makes. It stands for a twisted or incommensurate stack, on which the spacing and binding depend. The sheets' mixing of states and screening of each other are left out, as are excitons, and an alloy is one ordered cell. All is in VASP, without spin polarisation.", "check_against_measurements": {"summary": "Five measured barriers for electrons, all between dichalcogenides of Mo, W or Pt, were missed by 0.07 eV on average, and the difference between two that share a sheet by 0.13 eV, against 0.29 for predicting no change. Three are differences of excitons' energies that neglect their binding, so are probably too small (Baranowski 2017, Catanzaro 2023, Zhao 2024), one is converted from a valence offset (Li 2021, with Goryca 2019's gaps), and the only one from tunnelling spectra was missed by 0.26 eV (Zhang 2025). No polar sheet, no sheet of Zr, Hf or Pd, and no gap or binding energy was checked.", "properties": {"barrier for electrons": {"bar": "missed, with only five measured junctions and four independent changes, where it asks for six of each (their error in a change was 0.13 eV, against 0.29 for predicting none)", "least_change_taken_as_resolved": "0.3 eV"}}, "failed": {"barrier for holes": "an error in a change of 1.12 eV, against a bar of 0.35 and 1.07 for predicting no change, mostly through three doubtful measurements among nine"}}, "warnings": ["This is the prismatic form of WTe₂. The monolayer that is grown has the distorted 1T′ structure instead, with a far smaller gap (Tang et al., arXiv:1703.03151)."], "caution": "Some of these results are doubtful; see the notes after them.", "first": {"name": "HfSe2", "formula": "HfSe2", "structure_type": "octahedra, like CdI₂", "edges_against_the_facing_vacuum_eV": {"r2SCAN": {"valence": -5.887, "conduction": -4.928}, "HSE06": {"valence": -6.115, "conduction": -4.794}, "HSE06_with_spin_orbit_shift": {"valence": -5.924, "conduction": -4.792}}, "edges_in_this_cell's_zone": ["Γ", "M"], "gap_eV": 1.132, "least_direct_gap_eV": 2.052, "vacuum_rise_from_far_to_facing_side_eV": -0.0, "before_relaxing": {"symbols": ["Se", "Hf", "Se"], "cell": [[3.861, 0.0, 0.0], [-1.9305, 3.343724, 0.0], [0.0, 0.0, 17.046895]], "positions": [[-0.0, 2.229149, 7.0], [0.0, 0.0, 8.523448], [1.9305, 1.114575, 10.046895]]}, "relaxed": {"symbols": ["Se", "Hf", "Se"], "cell": [[3.752469, 0.0, 0.0], [-1.876235, 3.249734, 0.0], [0.0, 0.0, 17.114778]], "positions": [[-0.0, 2.166489, 7.0], [-0.0, 0.0, 8.557389], [1.876235, 1.083245, 10.114778]]}}, "second": {"name": "WTe2", "formula": "WTe2", "structure_type": "trigonal prisms, like MoS₂", "edges_against_the_facing_vacuum_eV": {"r2SCAN": {"valence": -4.834, "conduction": -3.668}, "HSE06": {"valence": -4.999, "conduction": -3.532}, "HSE06_with_spin_orbit_shift": {"valence": -4.718, "conduction": -3.578}}, "edges_in_this_cell's_zone": ["K", "K"], "gap_eV": 1.139, "least_direct_gap_eV": 1.139, "vacuum_rise_from_far_to_facing_side_eV": -0.0, "before_relaxing": {"symbols": ["Te", "W", "Te"], "cell": [[3.6025, 0.0, 0.0], [-1.80125, 3.119857, 0.0], [0.0, 0.0, 17.598054]], "positions": [[-0.0, 2.079904, 7.0], [0.0, 0.0, 8.799027], [-0.0, 2.079904, 10.598054]]}, "relaxed": {"symbols": ["Te", "W", "Te"], "cell": [[3.541878, 0.0, 0.0], [-1.770939, 3.067357, 0.0], [0.0, 0.0, 17.598324]], "positions": [[-0.0, 2.044904, 7.0], [-0.0, 0.0, 8.799162], [-0.0, 2.044904, 10.598324]]}}, "alignment": "type II or III, which this method doesn't settle. In the free sheets the conduction edge of HfSe₂ is 0.07 eV below the valence edge of WTe₂, and with the dipole it is 0.07 eV above", "barriers_from_first_into_second_eV": {"electron": 1.067, "hole": -1.06}, "stack": {"principal_strains": [[-0.0088, -0.0088], [0.009, 0.009]], "spacing_A": 3.655, "rigid_binding_meV_per_A2": 15.78, "rise_of_second_sheet_by_the_dipole_eV": -0.147, "before_relaxing": {"symbols": ["Se", "Hf", "Se", "Se", "Hf", "Se", "Se", "Hf", "Se", "Se", "Hf", "Se", "Se", "Hf", "Se", "Se", "Hf", "Se", "Se", "Hf", "Se", "Se", "Hf", "Se", "Se", "Hf", "Se", "Se", "Hf", "Se", "Se", "Hf", "Se", "Se", "Hf", "Se", "Te", "W", "Te", "Te", "W", "Te", "Te", "W", "Te", "Te", "W", "Te", "Te", "W", "Te", "Te", "W", "Te", "Te", "W", "Te", "Te", "W", "Te", "Te", "W", "Te", "Te", "W", "Te", "Te", "W", "Te", "Te", "W", "Te", "Te", "W", "Te"], "cell": [[12.885186, 0.0, 0.0], [-6.442592, 11.158899, 0.0], [0.0, 0.0, 24.142102]], "positions": [[-1.073765, 9.299082, 7.0], [-3.221295, 9.299082, 8.557389], [-2.14753, 7.439265, 10.114778], [-1.073765, 5.579449, 7.0], [-3.221296, 5.579449, 8.557389], [-2.14753, 3.719632, 10.114778], [2.147532, 7.439265, 7.0], [1e-06, 7.439266, 8.557389], [1.073767, 5.579449, 10.114778], [5.368828, 9.299082, 7.0], [3.221298, 9.299082, 8.557389], [4.295063, 7.439265, 10.114778], [2.147531, 3.719633, 7.0], [0.0, 3.719633, 8.557389], [1.073766, 1.859816, 10.114778], [5.368828, 5.579449, 7.0], [3.221297, 5.579449, 8.557389], [4.295063, 3.719632, 10.114778], [-4.295061, 7.439265, 7.0], [6.442594, 7.439266, 8.557389], [7.51636, 5.579449, 10.114778], [2.147531, -0.0, 7.0], [0.0, 0.0, 8.557389], [-5.368826, 9.299082, 10.114778], [5.368827, 1.859816, 7.0], [3.221297, 1.859816, 8.557389], [4.295062, -1e-06, 10.114778], [8.590124, 3.719633, 7.0], [6.442593, 3.719633, 8.557389], [7.516359, 1.859816, 10.114778], [8.590124, -0.0, 7.0], [6.442593, -0.0, 8.557389], [1.073767, 9.299082, 10.114778], [-1.073766, 1.859816, 7.0], [9.66389, 1.859816, 8.557389], [10.737655, -1e-06, 10.114778], [7.248178, 5.892513, 17.142102], [7.743762, 7.895391, 15.34294], [7.248178, 5.892513, 13.543778], [8.239346, 2.459005, 17.142102], [8.73493, 4.461884, 15.34294], [8.239346, 2.459005, 13.543778], [2.787922, 10.184397, 17.142102], [9.726098, 1.028377, 15.34294], [2.787922, 10.184397, 13.543778], [3.77909, 6.75089, 17.142102], [4.274674, 8.753768, 15.34294], [3.77909, 6.75089, 13.543778], [4.770257, 3.317382, 17.142102], [5.265841, 5.320261, 15.34294], [4.770257, 3.317382, 13.543778], [-0.681167, 11.042774, 17.142102], [6.257009, 1.886754, 15.34294], [-0.681167, 11.042774, 13.543778], [0.310001, 7.609266, 17.142102], [0.805585, 9.612145, 15.34294], [0.310001, 7.609266, 13.543778], [1.301169, 4.175759, 17.142102], [1.796753, 6.178638, 15.34294], [1.301169, 4.175759, 13.543778], [2.292337, 0.742252, 17.142102], [2.787921, 2.74513, 15.34294], [2.292337, 0.742252, 13.543778], [-3.159087, 8.467643, 17.142102], [-2.663503, 10.470522, 15.34294], [-3.159087, 8.467643, 13.543778], [-2.16792, 5.034136, 17.142102], [-1.672335, 7.037015, 15.34294], [-2.16792, 5.034136, 13.543778], [11.708434, 1.600629, 17.142102], [-0.681168, 3.603507, 15.34294], [11.708434, 1.600629, 13.543778], [6.25701, 9.32602, 17.142102], [0.31, 0.17, 15.34294], [6.25701, 9.32602, 13.543778]]}, "relaxed": {"symbols": ["Se", "Hf", "Se", "Se", "Hf", "Se", "Se", "Hf", "Se", "Se", "Hf", "Se", "Se", "Hf", "Se", "Se", "Hf", "Se", "Se", "Hf", "Se", "Se", "Hf", "Se", "Se", "Hf", "Se", "Se", "Hf", "Se", "Se", "Hf", "Se", "Se", "Hf", "Se", "Te", "W", "Te", "Te", "W", "Te", "Te", "W", "Te", "Te", "W", "Te", "Te", "W", "Te", "Te", "W", "Te", "Te", "W", "Te", "Te", "W", "Te", "Te", "W", "Te", "Te", "W", "Te", "Te", "W", "Te", "Te", "W", "Te", "Te", "W", "Te"], "cell": [[12.885186, 0.0, 0.0], [-6.442592, 11.158899, 0.0], [0.0, 0.0, 24.371982]], "positions": [[-1.073786, 9.299013, 7.000592], [-3.22172, 9.299527, 8.571479], [-2.145382, 7.436657, 10.145169], [-1.073723, 5.57909, 7.000354], [9.663739, 5.579756, 8.571055], [-2.147686, 3.716188, 10.143688], [2.147221, 7.439854, 7.000438], [-0.000142, 7.439039, 8.571068], [1.074026, 5.582189, 10.144775], [5.369571, 9.299828, 7.000095], [3.221444, 9.299047, 8.57172], [4.297916, 7.44309, 10.138357], [2.146216, 3.719847, 7.000128], [-3e-05, 3.719187, 8.572473], [1.072121, 1.860891, 10.146575], [5.368817, 5.579916, 7.00018], [3.221108, 5.578849, 8.570933], [4.291868, 3.722325, 10.135847], [8.590973, 7.439756, 7.000284], [6.442158, 7.439463, 8.571526], [7.518274, 5.576972, 10.133635], [2.147497, 0.00057, 7.000153], [-0.000201, 0.000175, 8.57246], [-5.365396, 9.299367, 10.143256], [5.368053, 1.85952, 7.000257], [3.221328, 1.859642, 8.572072], [-2.149981, 11.158849, 10.145021], [8.590477, 3.718396, 7.000138], [6.442891, 3.719688, 8.571252], [7.512841, 1.857139, 10.139595], [8.590512, -0.000635, 7.000331], [6.443055, 0.000134, 8.570703], [1.073201, 9.300286, 10.147138], [11.811441, 1.859469, 7.0], [9.664407, 1.860071, 8.572243], [4.29618, 11.158774, 10.146643], [7.24836, 5.89265, 17.371982], [7.744406, 7.897555, 15.585285], [7.246316, 5.895176, 13.806444], [8.239397, 2.45906, 17.3714], [8.736155, 4.463336, 15.586021], [8.242615, 2.462156, 13.800981], [2.787696, 10.184591, 17.371064], [9.726921, 1.027575, 15.583618], [2.786402, 10.183831, 13.794147], [3.778878, 6.750851, 17.371415], [4.273313, 8.753573, 15.584476], [3.775456, 6.747149, 13.802003], [4.770097, 3.3172, 17.371507], [5.265159, 5.320286, 15.587261], [4.773657, 3.314268, 13.804685], [-0.681122, 11.042748, 17.371548], [6.258283, 1.885784, 15.586037], [-0.677647, 11.042038, 13.795078], [0.310084, 7.609288, 17.37106], [0.804693, 9.612358, 15.584168], [0.308946, 7.608775, 13.793514], [1.30108, 4.175215, 17.37101], [1.795511, 6.177154, 15.584634], [1.302012, 4.17277, 13.795815], [2.292259, 0.742454, 17.371154], [2.788385, 2.743282, 15.584306], [2.293954, 0.740368, 13.794141], [-3.159189, 8.467689, 17.371483], [-2.66234, 10.470637, 15.583955], [-3.160489, 8.470041, 13.795472], [-2.167719, 5.034084, 17.37123], [-1.67267, 7.03811, 15.584699], [-2.167636, 5.03872, 13.796797], [11.708573, 1.60048, 17.370805], [-0.681755, 3.602683, 15.583131], [11.708982, 1.601663, 13.792993], [6.257063, 9.326096, 17.370833], [0.309917, 0.170406, 15.583144], [6.252702, 9.32596, 13.797382]]}}, "notes_on_the_results": {"warnings": ["Whatever its alignment is said to be, the junction has next to no gap, by HSE06's or r²SCAN's edges or at the k-points of the strained stack. Electrons can then cross between the sheets, which the stack's coarse k-mesh counts badly, so the dipole, the barriers and the type of alignment are unreliable."]}, "run_times": ["r²SCAN+rVV10 relaxation of a free sheet in VASP, on 9×9 k-points, 2 runs (3 atoms): 290 to 416 s each on 16 vCPUs (AMD EPYC, Intel Xeon).", "r²SCAN and HSE06 bands of a free sheet in VASP, on 12×12 k-points (3 atoms): 106 s on 16 vCPUs (Intel Xeon).", "r²SCAN bands of a free sheet with spin–orbit coupling in VASP, on 24×24 k-points (3 atoms): 241 s on 16 vCPUs (AMD EPYC).", "r²SCAN and HSE06 bands of a free sheet in VASP, on 18×18 k-points (3 atoms): 364 s on 16 vCPUs (AMD EPYC).", "r²SCAN bands of a free sheet with spin–orbit coupling in VASP, on 36×36 k-points (3 atoms): 452 s on 16 vCPUs (AMD EPYC).", "r²SCAN+rVV10 search for the stack's spacing in VASP, on 2×2 k-points (75 atoms): 3,241 s on 60 vCPUs (Intel Xeon).", "r²SCAN+rVV10 relaxation of the stack in VASP, on 2×2 k-points (75 atoms): 3,255 s on 60 vCPUs (Intel Xeon).", "r²SCAN+rVV10 energy and dipole of the stack in VASP, on 2×2 k-points (75 atoms): 2,367 s on 60 vCPUs (Intel Xeon).", "r²SCAN+rVV10 energy and dipole of the stack's lower sheet in VASP, on 2×2 k-points (36 atoms): 954 s on 60 vCPUs (Intel Xeon).", "r²SCAN+rVV10 energy and dipole of the stack's upper sheet in VASP, on 2×2 k-points (39 atoms): 952 s on 60 vCPUs (Intel Xeon)."]}